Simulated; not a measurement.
{"formula": "AuSCl5", "space_group": "P2_1/c", "property": "effective masses", "method": {"name": "r²SCAN+rVV10 without spin–orbit coupling or phonons, as the bare bands' conductivity masses, averaged over each edge's carriers at 300 K", "program": "The DFT code and BoltzTraP2 26.3.1"}, "notes": ["A carrier's mass is the harmonic mean over directions.", "The distance to the next band is the least at one k-point, among the states within 0.1 eV of the edge.", "Spin–orbit coupling on its heavy atoms can change the masses markedly.", "Coordinates of k are in the reciprocal axes of the conventional cell.", "The remaining notes are on the crystal's structure and ground state.", "In a crystal of molecules, the gap in r²SCAN+rVV10 was typically 35 to 45% narrower than by G₀W₀ in our tests."], "values": {"electron_mass_mₑ": 3.7, "electron_masses_by_direction_mₑ": {"at 25° from [101]": 1.7, "along b": 6.4, "at 3° from [10−1]": 12}, "electron_density_of_states_mass_mₑ": 6.0, "effective_density_of_conduction_states_at_300_K_per_cm3": 3.7e+20, "conduction_bottom_at": "zone-boundary point k = (0.5, 0, 0)", "distance_to_the_next_conduction_band_eV": 0.0, "hole_mass_mₑ": 7.7, "hole_masses_by_direction_mₑ": {"at 7° from c": 5.0, "at 7° from the normal to the bc plane": 9.1, "along b": 12}, "hole_density_of_states_mass_mₑ": 9.5, "effective_density_of_valence_states_at_300_K_per_cm3": 7.4e+20, "valence_top_at": "near k = (0.25, 0, −0.03)", "distance_to_the_next_valence_band_eV": 0.0}, "structure": {"cell": {"a": 8, "b": 8.081, "c": 12.798, "beta": 116.1}, "sites": [["Au", "4e", 0.0896, 0.1739, 0.1554], ["S", "4e", 0.236, 0.2273, 0.0354], ["Cl", "4e", 0.0761, 0.617, 0.2399], ["Cl", "4e", 0.179, 0.6514, 0.5186], ["Cl", "4e", 0.2468, 0.024, 0.5457], ["Cl", "4e", 0.3559, 0.2096, 0.323], ["Cl", "4e", 0.506, 0.1667, 0.1209]], "relaxed_in": "r²SCAN+rVV10", "starting_structure": "a measured one from the Crystallography Open Database"}, "ground_state": {"method": "r²SCAN+rVV10", "program": "dft", "energy_above_hull_meV_per_atom": 0, "magnetic_order": "none"}, "notes_on_the_results": {"on_the_method": {"known_error": "We have no test on crystals of molecules or on bands as narrow as its electrons' and holes', whose masses depend strongly on the functional, and whose real carriers often hop as small polarons."}}, "run_times": {"this_property": ["r²SCAN+rVV10 single point with band energies, 7 runs (28 atoms, 12 k-points): from 5 s (bands at 2 k-points) to 55 s (bands at 320 k-points) on 16 vCPUs, summing to 3.2 min.", "BoltzTraP2, band interpolation and Boltzmann transport (28 atoms, 20 bands, 469 irreducible k-points): 18 s on 4 vCPUs (AMD EPYC).", "Together these used 52 vCPU-minutes."]}}